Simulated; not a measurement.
{"formula": "VFe6Ge", "space_group": "P4/mmm", "property": "magnetocrystalline anisotropy and orbital moments", "method": {"name": "r²SCAN with spin–orbit coupling, in the projected form, by second variation, summed by tetrahedra, without the spins' canting", "program": "dft", "known_error": "On 20 ferromagnetic metals in our tests, given their measured structures and orders, it had the measured easy direction for 16 and the anisotropy constant within a factor of two for 10, but another order can reverse its sign. r²SCAN has no unique form for spins that can tilt. On 60 random magnets with small cells, in the DFT code but with smearing, older PAW data and coarser k-meshes, the spin–orbit part in its multicollinear form, which we trust less, differed from the projected form's by a median of 21%, and had the other sign for 6."}, "notes": ["The anisotropy is for 0 K, and includes the dipolar energy. We haven't tested the orbital moments against measurements.", "The remaining notes are on the crystal's structure and ground state.", "r²SCAN puts the magnetic metals Cr, Fe and Co too low in energy beside many of their compounds, so one that has been made can seem unstable, most of all where that element is among its competing phases.", "r²SCAN can give a metal moments that are too large, or that the real one lacks, and can choose the wrong order."], "structure": {"cell": {"a": 4.087, "c": 5.755}, "sites": [["V", "1a", 0, 0, 0], ["Fe", "1b", 0, 0, 0.5], ["Fe", "1c", 0.5, 0.5, 0], ["Fe", "4i", 0, 0.5, 0.2465], ["Ge", "1d", 0.5, 0.5, 0.5]], "relaxed_in": "r²SCAN", "starting_structure": "a calculated one from the Open Quantum Materials Database"}, "values": {"anisotropy_constant_MJ_per_m3": -0.29, "anisotropy_energy_meV_per_magnetic_atom": -0.025, "easy_plane_at_right_angles_to": "c", "direction_is_clear_of_the_k_point_error": true, "field_that_turns_it_out_of_the_plane_T": 0.47, "spin_magnetisation_T": 1.54, "orbital_moments_μB": {"spins along c": {"V": -0.024, "Fe1": 0.047, "Fe2": 0.046, "Fe3": 0.065}, "spins along a": {"V": -0.027, "Fe1": 0.052, "Fe2": 0.043, "Fe3": 0.068}}}, "ground_state": {"method": "r²SCAN", "program": "dft", "energy_above_hull_meV_per_atom": 48, "magnetic_order": "ferrimagnetic"}, "notes_on_the_results": {"notes": ["In the calculated order, spins are opposed in all of the Fe3–V pairs at 2.49 Å and in none of the Fe1–Fe3 pairs at 2.51 Å. An element's sites are numbered as they come in the structure. The real crystal's pattern can be another.", "Spin–orbit coupling is added to the collinear state by second variation. In r²SCAN the spin moments within atomic spheres are V −1.60, Fe1 2.79, Fe2 2.52, Fe3 2.51, Ge −0.07 μB. The magnetic atoms are taken to be those of V, Fe1, Fe2 and Fe3.", "The spins lie in the plane at right angles to c. Along c they cost 0.0249 meV per magnetic atom more, so K = −0.290 MJ/m³, to within about 0.114 from the k-points and how they are summed.", "In meV per magnetic atom, the energy along a less that along c is made of −0.0046 from spin–orbit coupling in second variation with smearing, −0.0196 from removing the smearing and −0.0006 from the dipolar fields between the atoms (without a sample's shape). Half the change in each element's spin–orbit energy is V −0.0029, Fe −0.0063, Ge +0.0057. That splits what two elements cause together equally between them, and would add up to the first part if second order were exact. The shares leave out what removing the smearing adds, so they are at best a rough guide to which element causes the anisotropy.", "Orbital moments are means over a site's atoms, projected on orthogonalised (Löwdin) atomic orbitals, in second variation, and positive where parallel to the atom's spin.", "As a magnet it has no easy axis, and so no magnetic hardness.", "The dipolar part is summed over the spin density of the run without spin–orbit coupling. It leaves out each atom's field on itself, taking an atom to be all the points that lie nearest to it. With touching spheres as the atoms, it would be −0.0003 meV per magnetic atom, in place of −0.0006.", "In its projected form, r²SCAN sees the spin density only along the direction that is being tested, so a tilt of the spins away from that direction has no exchange field. Symmetry lets the spins cant when they lie along some of these directions. The projected form leaves out the energy of that canting, which can exceed the whole anisotropy, and reverse its sign.", "The finest k-mesh has 15,309 points. The directions' energies are summed on it by tetrahedra, which have no smearing but converge more slowly with the k-mesh. The density, the spin and orbital moments and the elements' shares have a Gaussian smearing of 0.1 eV. The PAW data and the cutoff, of 561 eV, are the defaults of the DFT code."]}, "run_times": {"this_property": ["r²SCAN single point (8 atoms, 567 k-points, spin-polarised): 16 s on 4 vCPUs (Intel Xeon).", "NumPy and SciPy, dipolar sum over the spin density: 3 s on 4 vCPUs (Intel Xeon).", "r²SCAN single point with force-theorem magnetic anisotropy, continued from the converged state, 2 runs (8 atoms, 567 k-points, spin-polarised): 4.0 min (4,536-point k-mesh for the non-self-consistent bands) and 8.3 min (15,309-point k-mesh for the non-self-consistent bands) on 4 vCPUs (Intel Xeon).", "Together these used 50 vCPU-minutes."]}}